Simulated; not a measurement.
{"formula": "Ba2CaPd3O6", "space_group": "Fmmm", "property": "relaxed structure and formation energy", "method": {"name": "r²SCAN", "program": "dft", "known_error": "On oxides and halides in our tests, it missed measured formation enthalpies by 0.07 eV per atom and volumes by 1% on average. Its competing phases and elements may have used any of our builds. Put on one zero, their energies agreed within 0.13 meV per atom in nine of ten, but about one magnetic run in fifty ended in another state."}, "notes": ["A learned potential took the relaxation's first steps, and DFT finished it. No distortion of lower symmetry was looked for, except any that an order of spins or orbitals brings, so the crystal may be unstable against one.", "The hull is built from a list of measured and predicted phases of these elements, in the same method. Most of those were relaxed by a learned potential and then loosely by DFT, which in a few left the potential's cell as it was.", "In our tests the cohesive energies of 22 transition metals missed by 0.4 eV per atom on average, and a compound carries its elements' errors in proportion.", "A label such as Ba1 counts that element's sites, in the structure's order.", "The formation energy is relative to bcc Ba, fcc Ca, fcc Pd (ferromagnetic in r²SCAN, unlike the real metal; the moments lower that metal by about 10 meV per Pd atom) and O₂ molecules.", "In our tests on compounds of Rh, Ir, Pd, Pt or Au with oxygen or a halogen, the gap in r²SCAN was typically 30 to 50% narrower than HSE06's, which may itself be too wide."], "structure": {"cell": {"a": 8.768, "b": 11.472, "c": 15.015}, "sites": [["Ba", "8f", 0.25, 0.25, 0.25], ["Ba", "8h", 0, 0.2319, 0], ["Ca", "8i", 0, 0, 0.3291], ["Pd", "8g", 0.3257, 0, 0], ["Pd", "16n", 0.1584, 0, 0.1516], ["O", "16m", 0, 0.1175, 0.1947], ["O", "32p", 0.1875, 0.1171, 0.3986]], "relaxed_in": "r²SCAN", "before_relaxation": {"source": "a measured one from the Crystallography Open Database", "space_group": "Fmmm", "cell": {"a": 8.717, "b": 11.47, "c": 14.933}, "sites": [["Ba", "8f", 0.25, 0.25, 0.25], ["Ba", "8h", 0, 0.2304, 0], ["Ca", "8i", 0, 0, 0.3288], ["Pd", "8g", 0.3231, 0, 0], ["Pd", "16n", 0.1576, 0, 0.1515], ["O", "16m", 0, 0.116, 0.197], ["O", "32p", 0.187, 0.118, 0.3998]]}}, "values": {"formation_energy_eV_per_atom": -1.888, "energy_above_hull_meV_per_atom": 0, "cohesive_energy_eV_per_atom": 4.85, "band_gap_eV": 1.71, "gap_is_direct": false, "least_direct_gap_eV": 1.78, "density_g_per_cm3": 6.42, "volume_Å3_per_atom": 15.73, "magnetic_order": "none", "dimensions_of_bonding": 3, "is_polar": false, "nearest_neighbours_Å": {"Pd–O": 2.03, "Ca–O": 2.37, "Ba–O": 2.76}, "neighbours": {"Ba1": "8 O (4 at 2.76 and 4 at 2.79 Å) [BaO₈ square antiprism]", "Ba2": "10 O (4 at 2.83, 2 at 3.20 and 4 at 3.40 Å)", "Ca": "6 O (4 at 2.37 and 2 at 2.43 Å) [distorted CaO₆ trigonal prism]", "Pd1": "4 O at 2.03 Å, 3 Pd (2 at 2.71 and 1 at 3.06 Å) and 2 Ca at 2.99 Å [PdO₄ square, angles 83 to 97°]", "Pd2": "4 O (2 at 2.04 and 2 at 2.05 Å) and 2 Pd at 2.71 and 2.78 Å [PdO₄ square, angles 82 to 98°]", "O1 and O2": "2 Pd at 2.03 to 2.05 Å (83 to 86° apart), 1 Ca at 2.37 to 2.43 Å and 3 Ba (2 at 2.76 to 2.83 and 1 at 3.20 to 3.40 Å)"}, "shortest_distances_of_other_pairs_Å": {"Ba–Pd": 3.32, "Ba–Ca": 3.8}, "lowest_mixture_of_other_formulas": [{"formula": "CaPd3O4", "space_group": "Pm-3n", "share_of_atoms": 0.4, "formation_energy_eV_per_atom": -1.348, "structure_is_from": "the Materials Project"}, {"formula": "Ba3CaPdO6", "space_group": "R-3c", "share_of_atoms": 0.367, "formation_energy_eV_per_atom": -2.453, "structure_is_by_analogy": true}, {"formula": "Ba2PdO3", "space_group": "Immm", "share_of_atoms": 0.2, "formation_energy_eV_per_atom": -2.196, "structure_is_from": "the Materials Project"}, {"formula": "Pd", "share_of_atoms": 0.033}], "energy_above_that_mixture_meV_per_atom": -10}, "measured": ["Measured at an unlisted temperature: a = 8.717 Å, b = 11.470 Å and c = 14.933 Å (Sonne and Müller-Buschbaum, Zeitschrift für anorganische und allgemeine Chemie, 1993; COD 2002614). The relaxed volume is 1.2% larger. In the measured cell, the relaxed fractional coordinates put every atom within 0.04 Å of its measured place.", "Measured: volume 15.55 Å³/atom (diffraction)."], "notes_on_the_results": {"notes": ["Through its 8 O, Ba1 shares faces with 4 Ba, edges with 2 Ba, 4 Ca and 4 Pd, and corners with 8 Pd. Through its 10 O, Ba2 shares faces with 6 Ba, edges with 2 Ca and 8 Pd, and corners with 6 Ca and 4 Pd. Through its 6 O, Ca shares edges with 6 Ba and 6 Pd, and corners with 6 Ba. Through its 4 O, each Pd shares edges with 4 Ba, 2 Ca and 2 Pd, and corners with 4 Ba.", "No other structure of this formula was found to lie lower.", "The relaxed crystal is itself among the listed phases, one from the Materials Project, and the Materials Project or the COD lists a sample in its space group.", "No moments survive from a start with parallel spins.", "The band gap is indirect, from a point near k = (0.67, 0, 0.85) to the zone-boundary point k = (0, 1, 1). The least direct gap lies at a point near k = (0.52, 0, 0.67). Here k is in the reciprocal axes of the conventional cell."]}, "run_times": {"relaxation_and_ground_state": ["The learned potential PET-MAD, first guess at the structure, which DFT may not use (24 atoms): 10 s on 4 vCPUs (AMD EPYC).", "r²SCAN single point (24 atoms, 32 k-points, spin-polarised): 49 s on 4 vCPUs (Intel Xeon).", "r²SCAN single point (24 atoms, 5×5×5 k-mesh): 13 s on 16 vCPUs (AMD EPYC).", "r²SCAN relaxation (24 atoms, 32 k-points, 5 steps): 9 s on 16 vCPUs (AMD EPYC).", "r²SCAN single point with band energies, 3 runs (24 atoms, 32 k-points): from 12 s (bands at 45 k-points) to 17 s (bands at 66 k-points) on 16 vCPUs (AMD EPYC), summing to 41 s.", "Together these used 21 vCPU-minutes."]}}